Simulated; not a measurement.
{"formula": "LuTaO4", "space_group": "C2/c", "property": "point defect", "of": {"defect": "W on Ta's site"}, "method": {"name": "HSE06 supercell at one k-point, with the atoms held where r²SCAN left them after a search in PBEsol, and corrected for its size", "program": "VASP 6.6.1, with our DFT code for the band gap and the permittivities, and pydefect 0.10.1 for the correction", "known_error": "Twenty donors' levels were 0.13 eV from measured ones on average, but the eight deeper than 0.1 eV were 0.3 off and the worst 1.2."}, "notes": ["Charges from +1 to −1 were calculated, in a supercell of 60 atoms whose images lie 9.7 Å apart. There, at one mean-value k-point, away from Γ, VASP relaxed nine defect structures with PBEsol, and then, with r²SCAN, the best at each charge that the defect held. A relaxation stops, often at its first step in the second functional, once it is predicted to gain under 4 meV more in the first or 8 meV in the second, and that gain is counted. One that runs out of steps may have up to 50 meV left. The size correction (after Kumagai and Oba) uses a static permittivity of 14 to 29 by axis.", "Where W has a partly filled d or f shell, its levels are less sure, since its structures and spins are r²SCAN's, and a hybrid too can misplace such a shell.", "Each charge's spin was chosen in PBEsol, at a k-point that splits degenerate levels, so a higher one may be the true one. Only the nearest neighbours are listed, so longer bonds may be left out.", "In such a compound of Ta, HSE06's gap may be too wide as well as too narrow, and the levels' depths err with it.", "The remaining notes are on the crystal's structure and ground state.", "In a wide-gap oxide of Ti, V, Nb, Ta, Mo or W, the gap in r²SCAN is typically 0 to 15% below the measured edge of absorption, by our tests."], "caution": "Some of these results are doubtful; see the notes after them.", "values": {"host_band_gap_eV": 5.72, "stable_charges": [1, 0, -1], "transition_levels": [{"charges": "+1/0", "above_valence_band_eV": 3.68, "below_conduction_band_eV": 2.03}, {"charges": "0/-1", "above_valence_band_eV": 4.52, "below_conduction_band_eV": 1.2}]}, "structure": {"cell": {"a": 6.918, "b": 10.831, "c": 5.025, "beta": 131.04}, "sites": [["Lu", "4e", 0, 0.1314, 0.25], ["Ta", "4e", 0, 0.6033, 0.25], ["O", "8f", 0.1612, 0.2887, 0.6608], ["O", "8f", 0.246, 0.4684, 0.2173]], "relaxed_in": "r²SCAN", "starting_structure": "a calculated one from the Materials Project"}, "ground_state": {"method": "r²SCAN", "program": "our DFT code", "energy_above_hull_meV_per_atom": 0, "magnetic_order": "none"}, "notes_on_the_results": {"notes": ["VASP then ran HSE06 on three of the defect's structures and on the perfect cell, with the atoms held. Those are the states that were stable in r²SCAN or might become so, and the hybrid hasn't tested any other charge. The valence-band top is the perfect cell's highest level, moved by r²SCAN's step from its k-point to the true top, and the gap of 5.7 eV is HSE06's by our DFT code. These values leave out spin–orbit coupling, which narrows the ground state's gap by 0.05 eV.", "As the Fermi level rises through the gap, the defect's charge goes from +1 to 0, then −1. (+1/0) lies 3.68 eV above the valence-band top and 2.03 eV below the conduction-band bottom. (0/−1) lies 4.52 eV above the valence-band top and 1.20 eV below the conduction-band bottom.", "Counting from the valence-band top, the study from r²SCAN's energies, in the same gap, has (+1/0) at 3.84 eV; (0/−1) at 4.59 eV.", "At a charge of +1, it has 4 O at 1.79 to 1.87 Å, where Ta had 4 O at 1.86 to 1.94 Å. At a charge of 0, with one unpaired electron and 87% of the atoms' spin on one W, it has 4 O at 1.86 to 1.92 Å, where Ta had 4 O at 1.86 to 1.94 Å. At a charge of −1, with two unpaired electrons and 88% of the atoms' spin on one W, it has 6 O at 1.94 to 2.32 Å, where Ta had 6 O at 1.86 to 2.33 Å.", "Another form of this crystal is 3 meV per atom lower, so this one may be unstable to a distortion that this supercell can't hold."]}, "run_times": {"this_property": ["Our DFT code, r²SCAN single point (12 atoms, 75 k-points): 8 s on 4 vCPUs (AMD EPYC).", "Our DFT code, HSE06 single point with band energies (12 atoms, 45 k-points, bands at 4 k-points): 45 s on 16 vCPUs (AMD EPYC).", "Our DFT code, r²SCAN single point with band energies (12 atoms, 147 k-points, bands at 4 k-points): 12 s on 4 vCPUs (AMD EPYC).", "Our DFT code, r²SCAN DFPT Γ-point phonons, permittivity and Born charges with their ground state (12 atoms, 75 k-points, further k-points of its own for the field's response): 20 s on 16 vCPUs (AMD EPYC).", "pydefect, finite-size charge corrections, 11 runs: 2 to 3 s each on 4 vCPUs (AMD EPYC), summing to 29 s.", "Its runs, timed or not, include those on the perfect crystal, and the semilocal search for the defect's structures."]}}